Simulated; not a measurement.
{"formula": "MgAu4", "space_group": "Imma", "property": "Mössbauer parameters", "of": {"nucleus": "197Au"}, "method": {"name": "r²SCAN", "program": "dft", "known_error": "Those of linear gold(I) were 11 to 38% too small, and those of square-planar gold(III) up to 1.9 mm/s off, most of all where the measured one is near zero."}, "notes": ["Spin–orbit coupling is left out, which can move the gradients at and beside Au. In our tests it moved some heavy elements' by next to nothing, and Bi's in Bi₂Se₃ by over half.", "The remaining notes are on the crystal's structure and ground state.", "Another structure of this formula, one from Alexandria in space group I4/m, lies 26 meV per atom below the crystal."], "caution": "Some of these results are doubtful; see the notes after them.", "values": {"sites": {"Au1": {"isomer_shift_mm_per_s": null, "quadrupole_splitting_mm_per_s": -1.23, "Vzz_1e21_V_per_m2": -11.6, "asymmetry": 0.01, "Vzz_axis": "at 36° to its shortest bond (to Au)"}, "Au2": {"isomer_shift_mm_per_s": null, "quadrupole_splitting_mm_per_s": -1.25, "Vzz_1e21_V_per_m2": -11.7, "asymmetry": 0.07, "Vzz_axis": "along a"}, "Au3": {"isomer_shift_mm_per_s": null, "quadrupole_splitting_mm_per_s": -0.54, "Vzz_1e21_V_per_m2": -4.88, "asymmetry": 0.51, "Vzz_axis": "at 53° to its shortest bond (to Au)"}}}, "structure": {"cell": {"a": 4.185, "b": 5.689, "c": 14.899}, "sites": [["Mg", "4e", 0, 0.25, 0.3918], ["Au", "4a", 0, 0, 0], ["Au", "4e", 0, 0.25, 0.5926], ["Au", "8h", 0, 0.002, 0.8106]], "relaxed_in": "r²SCAN", "starting_structure": "a calculated one from the Alexandria database"}, "ground_state": {"method": "r²SCAN", "program": "dft", "energy_above_hull_meV_per_atom": 30, "magnetic_order": "none"}, "notes_on_the_results": {"notes": ["The parameters are for atoms at rest. Velocities are for the γ ray of 77.3 keV. The splitting has the sign of eQVzz, for the ground level's tabulated quadrupole moment Q of +547 mb (Stone, IAEA, INDC(NDS)-0833, 2021). A site's number counts its element's sites in the structure's order.", "At Au1 the isomer shift comes out as +0.86 mm/s.", "At Au2 the isomer shift comes out as +0.86 mm/s.", "At Au3 the isomer shift comes out as +1.54 mm/s.", "At Au3, a coarser mesh of k-points changes the quadrupole splitting by 0.03 mm/s.", "By Löwdin's projections in the DFT code, Au1's d orbitals hold 9.78 electrons, and dxy + dx²−y² − (dxz + dyz)/2 − dz² is +0.02, with z along the axis of Vzz; Au2's d orbitals hold 9.79 electrons, and dxy + dx²−y² − (dxz + dyz)/2 − dz² is +0.02, with z along the axis of Vzz; Au3's d orbitals hold 9.78 electrons, and dxy + dx²−y² − (dxz + dyz)/2 − dz² is 0.00, with z along the axis of Vzz. These counts move charge from anions to cations, so they compare only between sites with like neighbours, and to about 0.03 electron. A positive imbalance makes Vzz more positive, but uneven p orbitals, which aren't counted, often outweigh it.", "The isomer shift is against a source in Pt, from the density at the nucleus by a straight line that is fitted to the measured shifts of 12 sites. It misses those by nearly a fifth of their range, so the shift isn't given as a value."]}, "run_times": {"this_property": ["r²SCAN single point with electric field gradients (10 atoms, 2,560 k-points): 23 s on 16 vCPUs (Intel Xeon).", "r²SCAN single point with electric field gradients on a coarser k-mesh as a check (10 atoms, 1,125 k-points): 2.6 min on 4 vCPUs (Intel Xeon).", "r²SCAN single point (10 atoms, 480 k-points): 64 s on 4 vCPUs (Intel Xeon).", "Together these used 21 vCPU-minutes."]}}